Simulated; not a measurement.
{"material": "amorphous Si₈₃Li₁₇ oxide", "nominal_atomic_percent": {"Li": 6.19, "O": 63.57, "Si": 30.24}, "how_its_cells_were_made": "The learned potential PET-MAD-S 1.6 cooled 6 melts of about 99 atoms (starting temperature 4400 to 4500 K) at 120 K/ps, with its pressure corrected to DFT's, to 45% of their starting temperature, and then to 300 K in a few ps. VASP, in r²SCAN+rVV10 without spin, then relaxed each glass's atoms and volume at 0 K. Springs kept the hot anions from pairing. So fast a quench leaves more disorder than a real glass has, and the composition may really crystallise or unmix.", "cell": "Number 1 of 6. One cell's values scatter about the glass's.", "atoms_in_the_cell": {"Li": 6, "O": 63, "Si": 30}, "structure": {"method": "A learned potential's quench, last relaxed in r²SCAN+rVV10 by our DFT code.", "cubic_cell_side_angstrom": 11.017, "positions_angstrom": {"Li": [[3.6, 2.68, 8.11], [0.33, 6.58, 6.43], [7.16, 5.43, 3.19], [0.56, 2.55, 7.02], [8.86, 2.49, 8.37], [1.06, 6.13, 3.88]], "O": [[4.8, 8.01, 2.89], [7.92, 7.85, 8.01], [8.16, 3.4, 6.79], [6.41, 2.01, 7.88], [8.63, 8.05, 5.5], [7.37, 1.91, 10.58], [3.65, 1.39, 5.05], [6.75, 7.41, 1.34], [0.23, 0.05, 1.97], [3.66, 10.01, 9.54], [10.04, 1.31, 7.44], [1.27, 2.16, 4.52], [2.24, 3.67, 7.38], [6.58, 6.43, 6.41], [1.69, 6.32, 7.84], [3.21, 5.49, 9.8], [10.77, 3.75, 3.05], [2.32, 9.89, 0.81], [2.2, 7.94, 9.99], [4.4, 8.3, 0.36], [8.69, 2.75, 1.89], [4.82, 3.4, 9.64], [3.91, 5.75, 6.73], [9.3, 7.92, 1.27], [8.06, 4.58, 4.48], [5.35, 10.45, 5.61], [5.12, 5.87, 4.38], [10.32, 4.19, 0.53], [7.68, 8.81, 10.37], [6.43, 1.55, 1.94], [0.35, 6.32, 1.74], [1.82, 9.42, 3.34], [6.08, 9.97, 1.54], [9.89, 1.37, 3.86], [0.67, 8.27, 5.4], [0.69, 5.84, 10.17], [10.33, 3.51, 5.57], [10.24, 7.32, 3.81], [4.05, 0.51, 7.54], [4.34, 4.48, 1.0], [8.26, 6.17, 10.57], [9.2, 5.8, 6.62], [3.27, 3.29, 3.16], [9.85, 9.77, 3.76], [5.6, 3.97, 6.25], [3.05, 5.92, 2.8], [6.94, 4.15, 0.82], [1.5, 5.41, 5.47], [1.82, 4.3, 1.12], [5.26, 1.03, 9.79], [7.91, 10.97, 6.29], [3.11, 7.66, 4.76], [2.7, 10.04, 5.78], [6.1, 9.84, 8.5], [8.78, 10.3, 8.55], [6.51, 1.81, 5.26], [5.74, 5.79, 10.22], [8.61, 0.03, 1.83], [7.06, 10.72, 3.8], [2.65, 0.8, 2.65], [8.96, 5.53, 2.26], [10.21, 9.86, 6.29], [7.3, 3.9, 9.27]], "Si": [[3.13, 9.05, 10.7], [2.06, 8.88, 4.85], [8.02, 7.59, 0.33], [7.03, 0.05, 2.24], [8.93, 4.39, 5.76], [4.49, 4.79, 10.42], [1.75, 10.54, 2.17], [3.92, 0.07, 5.98], [6.2, 2.41, 9.46], [9.88, 0.06, 2.86], [6.74, 0.21, 5.27], [7.33, 2.56, 1.04], [0.58, 5.17, 0.59], [6.68, 2.82, 6.5], [10.07, 8.75, 5.01], [4.85, 10.84, 8.85], [2.72, 1.91, 3.83], [3.13, 4.46, 2.05], [10.78, 2.66, 4.25], [2.36, 5.14, 6.78], [9.94, 6.87, 2.33], [7.6, 9.24, 8.8], [5.31, 5.52, 5.98], [8.07, 7.04, 6.62], [9.6, 4.05, 1.98], [7.15, 5.01, 10.42], [4.02, 6.87, 3.71], [1.98, 6.45, 9.41], [9.34, 10.93, 7.12], [5.51, 8.45, 1.51]]}}, "density": {"method": "The volume that VASP's r²SCAN+rVV10 gave after the learned potential's quench.", "known_error": "It was 4% from the measured density (root mean square) in 45 oxide glasses and dense films.", "g_per_cm3": 2.35}, "thermal_conductivity": {"method": "Calculated by the harmonic theory of Allen and Feldman, in r²SCAN+rVV10 without spin, by our plane-wave PAW DFT code. That relaxed the cell's atoms again at its volume, to 0.003 eV/Å, and found its force constants by perturbation theory, at 500 eV and Γ. They were interpolated to 4×4×4 wavevectors, with the long-ranged forces of the Born charges. A mode's diffusivity sums its couplings to the others by the heat flux, and we gave that sum's delta function a Gaussian's standard deviation of 1.5 meV, which is four spacings of the lower half of the modes. The modes have Bose–Einstein statistics, and the structure is frozen at every temperature. Anharmonicity, the long free paths of sound waves, any electrons' heat and a film's interfaces are left out.", "known_error": "It usually reads low, and it failed its check on films. For about 55 bulk oxide glasses at room temperature, it gave a median 0.8 of the measured value, and 0.65 to 1.1 for eight in ten. About a quarter of those were measured as diffusivities, which we multiplied by our own heat capacities. For 19 oxide and nitride films the median was 0.8 too, but that range was 0.5 to 1.6, and it predicted the changes between one laboratory's films no better than assuming none. In–Zn and In–Ga–Zn oxides read 0.45 to 0.75, and no oxide of Hf or Zr could be checked. Other temperatures are nearly unchecked, and the cold values can be much lower still, as Si₃N₄'s was at 100 K.", "at_300_k_w_per_m_k": 0.98, "along_x_y_and_z_at_300_k_w_per_m_k": [0.942, 1.08, 0.916], "by_temperature_w_per_m_k": {"100 K": 0.46, "150 K": 0.661, "200 K": 0.802, "250 K": 0.904, "300 K": 0.98, "400 K": 1.08, "500 K": 1.15, "600 K": 1.19}}, "dielectric_response": {"method": "Perturbation theory in r²SCAN+rVV10 by our DFT code, on a shifted 2×2×2 mesh, with the ions' part from the harmonic modes at Γ. One soft mode can dominate that part in a cell.", "known_error": "These weren't themselves checked against measurements. In 356 oxide cells both constants were a median 2% above those of a method in VASP, whose static constant erred by about 25% against measured oxides. That one was 1.6 to 1.8 times too high for five of nine films with much La or Zr, and only 0.4 to 0.6 of the four highest measured constants, those of Nb₂O₅, SrTa₂O₆, LaLuO₃ and a bismuth borate.", "electronic_dielectric_constant": 2.26, "static_dielectric_constant": 4.95, "mean_born_charges_e": {"Li": 1.08, "O": -1.64, "Si": 3.22}}, "run_times": ["r²SCAN+rVV10 relaxation, perturbation theory with a field and Allen–Feldman sums in our DFT code (99 atoms): 373 s on 16 vCPUs (AMD EPYC)."]}